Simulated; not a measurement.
{"formula": "Cs2LiPO4", "space_group": "Cmc2_1", "property": "spin–orbit splittings at the band edges", "method": {"name": "r²SCAN with spin–orbit coupling", "program": "dft", "known_error": "In our tests on 11 semiconductors with no atom heavier than tellurium, r²SCAN's split-off energies were typically 5% under the measured ones (in Carrier and Wei, arXiv:cond-mat/0403409), while its gaps are usually too narrow, and its spin splittings have had only one test against measurement (Sakano et al., arXiv:1205.3005)."}, "notes": ["The bands, and so the gap, were made self-consistent with spin–orbit coupling, with no atom moved.", "Coordinates of k are in the reciprocal axes of the conventional cell.", "The remaining notes are on the crystal's structure and ground state.", "The gap in r²SCAN is typically 20 to 30% too narrow, by our tests."], "values": {"r²SCAN_gap_without_the_coupling_eV": 5.38, "r²SCAN_gap_with_the_coupling_eV": 5.38, "valence_top_at": "near k = (0, 0.67, 0)", "conduction_bottom_at": "Γ", "valence_spin_splitting_meV": 2, "valence_spin_splitting_coefficient_α_eV_Å": "under 0.05", "conduction_spin_splitting_meV": 0, "conduction_spin_splitting_coefficient_α_eV_Å": "under 0.05"}, "structure": {"cell": {"a": 5.831, "b": 12.094, "c": 8.043}, "sites": [["Cs", "4a", 0, 0.0746, 0], ["Cs", "4a", 0, 0.3962, 0.1411], ["Li", "4a", 0, 0.209, 0.4114], ["P", "4a", 0, 0.2957, 0.697], ["O", "4a", 0, 0.1705, 0.6522], ["O", "4a", 0, 0.358, 0.5282], ["O", "8b", 0.2177, 0.3253, 0.7976]], "relaxed_in": "r²SCAN", "starting_structure": "a calculated one from the Open Quantum Materials Database"}, "ground_state": {"method": "r²SCAN", "program": "dft", "energy_above_hull_meV_per_atom": 0, "magnetic_order": "none"}, "notes_on_the_results": {"notes": ["Without the coupling, neither edge is a threefold level that lies clear of the other bands, so no split-off energy is given.", "Spins at the valence edge: the band's two branches lie 2.0 meV apart. The edge lies 0.173 Å⁻¹ from the zone-boundary point k = (0, 1, 0), where time reversal makes them meet, and 2.0 meV higher than the band there. Near that point they have no splitting that is linear in k, or one with a coefficient under 0.05 eV Å. The fit gives about 0.030, which is too small to be resolved here.", "Spins at the conduction edge: the band's two branches lie within 1 meV of each other. Near Γ they have no splitting that is linear in k, or one with a coefficient under 0.05 eV Å."]}, "run_times": {"this_property": ["r²SCAN+SOC single point with band energies (16 atoms, 45 k-points, with a search for the band edges over many further k-points): 50 s on 16 vCPUs (AMD EPYC)."]}}